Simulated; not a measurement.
{"formula": "LaCu", "space_group": "Cmcm", "property": "relaxed structure and formation energy", "method": {"name": "r²SCAN", "program": "dft", "known_error": "On alloys and other crystals with few anions or none in our tests, it missed measured formation enthalpies by 0.05 eV per atom and volumes by 1.5% on average. Its competing phases and elements may have used any of our builds. Put on one zero, their energies agreed within 0.13 meV per atom in nine of ten, but about one magnetic run in fifty ended in another state."}, "notes": ["A learned potential took the relaxation's first steps, and DFT finished it. No distortion of lower symmetry was looked for, except any that an order of spins or orbitals brings, so the crystal may be unstable against one.", "The hull is built from a list of measured and predicted phases of these elements, in the same method. Most of those were relaxed by a learned potential and then loosely by DFT, which in a few left the potential's cell as it was.", "In our tests the cohesive energies of 22 transition metals missed by 0.4 eV per atom on average, and a compound carries its elements' errors in proportion.", "The states at the Fermi level are averaged over about 0.1 eV.", "The formation energy is relative to double hcp La and fcc Cu."], "caution": "Some of these results are doubtful; see the notes after them.", "values": {"formation_energy_eV_per_atom": -0.148, "energy_above_hull_meV_per_atom": 14, "cohesive_energy_eV_per_atom": 4.06, "band_gap_eV": 0.0, "states_at_fermi_level_per_eV_per_atom": 0.75, "unenhanced_sommerfeld_coefficient_mJ_per_K2_per_mol_of_atoms": 1.77, "density_g_per_cm3": 6.73, "volume_Å3_per_atom": 24.97, "magnetic_order": "ferromagnetic", "kind_of_order_is_decided_in_this_method": false, "net_moment_μB_per_formula_unit": 0.16, "dimensions_of_bonding": 3, "is_polar": false, "nearest_neighbours_Å": {"Cu–Cu": 2.65, "La–Cu": 2.97}, "neighbours": {"La": "7 Cu (2 at 2.97, 4 at 3.18 and 1 at 3.20 Å) and 6 La (2 at 3.81 and 4 at 3.85 Å)", "Cu": "2 Cu at 2.65 Å (120° apart) and 7 La (2 at 2.97, 4 at 3.18 and 1 at 3.20 Å)"}, "lowest_mixture_of_other_formulas": [{"formula": "La2Cu", "space_group": "Pnma", "share_of_atoms": 0.5, "formation_energy_eV_per_atom": -0.115, "structure_is_by_analogy": true}, {"formula": "LaCu2", "space_group": "P6/mmm", "share_of_atoms": 0.5, "formation_energy_eV_per_atom": -0.195, "structure_is_from": "the Materials Project"}], "energy_above_that_mixture_meV_per_atom": 7}, "structure": {"cell": {"a": 4.049, "b": 10.748, "c": 4.59}, "sites": [["La", "4c", 0, 0.1412, 0.25], ["Cu", "4c", 0, 0.4386, 0.25]], "relaxed_in": "r²SCAN", "before_relaxation": {"source": "a calculated one from the Alexandria database", "space_group": "Cmcm", "cell": {"a": 4.065, "b": 10.757, "c": 4.578}, "sites": [["La", "4c", 0, 0.1433, 0.25], ["Cu", "4c", 0, 0.4377, 0.25]]}}, "notes_on_the_results": {"notes": ["The crystal lies 14 meV per atom above another structure of this formula, one from the Materials Project in space group Pnma. That structure has a formation energy of −0.162 eV per atom and 24.7 Å³ per atom, and is listed with 8 atoms in its primitive cell. On its own mesh of k-points, that structure's gap is zero in r²SCAN. The Materials Project or the COD lists a sample in that space group.", "The magnetic order is undecided, since the lowest states are too close to rank with confidence. DFT often gives a metal weak moments that the real one lacks, so this one's may not be real."]}, "run_times": {"relaxation_and_ground_state": ["The learned potential PET-MAD, first guess at the structure, which DFT may not use (4 atoms): 9 s on 4 vCPUs (Intel Xeon).", "r²SCAN single point, 8 runs: from 9 s (4 atoms, 320 k-points, light settings) to 35 s (8 atoms, 160 k-points, spin-polarised, light settings) on 4 vCPUs (AMD EPYC), summing to 2.5 min.", "r²SCAN single point, 2 runs (8 atoms, 192 k-points, spin-polarised, light settings): 15 to 19 s each on 16 vCPUs (AMD EPYC).", "r²SCAN relaxation, 3 runs (4 atoms): from 20 s (420 k-points, spin-polarised, 6 steps) to 51 s (2,112 k-points, spin-polarised, 5 steps) on 16 vCPUs (AMD EPYC), summing to 96 s.", "r²SCAN single point with band energies (4 atoms, 2,112 k-points, bands at 358 k-points, spin-polarised): 31 s on 16 vCPUs (AMD EPYC).", "Together these used 53 vCPU-minutes."]}}